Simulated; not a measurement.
{"material": "amorphous Ta₆₂Cu₃₈", "nominal_atomic_percent": {"Cu": 38.0, "Ta": 62.0}, "how_its_cells_were_made": "The learned potential PET-MAD-S 1.6 cooled 6 melts of about 100 atoms (starting temperature 2400 to 2600 K) at 19 to 21 K/ps, with its pressure corrected to DFT's, to 45% of their starting temperature, and then to 300 K in a few ps. VASP, in r²SCAN at one k-point, without spin, then relaxed each glass's atoms and volume at 0 K. So fast a quench leaves more disorder than a real glass has, and the composition may really crystallise or unmix.", "cell": "Number 6 of 6. One cell's values scatter about the glass's.", "atoms_in_the_cell": {"Cu": 38, "Ta": 62}, "structure": {"method": "A learned potential's quench, relaxed in r²SCAN by VASP.", "cubic_cell_side_angstrom": 11.68, "positions_angstrom": {"Cu": [[8.92, 2.76, 10.45], [4.98, 6.46, 6.38], [1.74, 7.47, 0.77], [2.67, 8.91, 2.63], [3.88, 8.92, 0.5], [4.04, 1.01, 6.19], [0.12, 5.33, 0.9], [1.0, 4.57, 10.47], [4.66, 2.42, 4.54], [3.12, 6.18, 11.09], [11.3, 1.0, 4.01], [2.21, 6.16, 8.89], [0.63, 7.77, 7.88], [8.77, 6.77, 3.54], [8.22, 7.34, 5.91], [10.22, 5.0, 2.86], [4.99, 8.94, 8.71], [1.17, 10.84, 3.42], [9.17, 4.56, 0.67], [1.0, 4.69, 5.32], [10.06, 10.26, 2.41], [7.83, 4.37, 2.88], [0.44, 9.19, 1.92], [10.56, 10.49, 4.72], [1.95, 3.53, 7.49], [0.91, 7.08, 5.62], [10.55, 8.48, 6.28], [2.68, 5.78, 6.62], [6.09, 4.28, 4.94], [3.75, 10.48, 7.15], [3.14, 8.06, 7.39], [7.07, 2.2, 3.8], [3.01, 8.25, 9.99], [10.37, 9.67, 11.68], [1.54, 0.5, 5.34], [10.3, 4.92, 10.22], [10.96, 8.15, 3.94], [2.31, 2.67, 5.26]], "Ta": [[1.97, 1.25, 10.85], [1.36, 9.59, 5.81], [9.0, 7.52, 10.83], [11.2, 0.08, 10.1], [8.74, 3.68, 5.16], [0.07, 0.35, 1.33], [10.35, 5.78, 5.47], [6.28, 11.19, 7.76], [3.61, 10.76, 4.39], [9.0, 0.3, 0.2], [5.18, 0.78, 2.63], [5.98, 7.86, 11.13], [0.48, 3.44, 3.04], [3.25, 4.8, 3.97], [7.26, 7.9, 8.4], [1.8, 1.04, 7.87], [5.25, 4.88, 11.56], [4.49, 1.99, 0.05], [11.43, 2.57, 9.03], [7.97, 9.03, 1.32], [4.17, 6.67, 1.97], [4.05, 10.85, 10.27], [6.13, 3.48, 9.27], [1.25, 6.46, 3.08], [11.3, 2.8, 0.25], [6.76, 1.0, 10.06], [3.08, 11.21, 1.35], [2.61, 1.86, 2.63], [8.57, 9.97, 6.86], [3.43, 7.74, 4.71], [8.9, 0.93, 5.58], [5.55, 9.35, 2.85], [10.39, 7.37, 1.49], [7.19, 2.52, 0.85], [2.61, 4.22, 1.11], [11.21, 11.4, 7.1], [7.81, 10.06, 10.08], [7.14, 5.26, 7.16], [6.35, 11.48, 5.01], [11.25, 2.64, 6.15], [5.25, 3.84, 2.41], [6.1, 11.04, 0.51], [0.08, 5.11, 7.85], [7.87, 11.63, 2.67], [8.15, 9.22, 4.17], [9.6, 2.26, 2.53], [1.37, 9.92, 11.32], [6.16, 6.71, 4.01], [9.12, 3.63, 7.93], [9.65, 6.67, 8.18], [5.78, 8.91, 5.89], [0.15, 7.16, 10.4], [4.31, 1.45, 8.7], [3.24, 3.76, 9.78], [10.37, 9.34, 8.97], [9.0, 0.72, 8.44], [4.94, 6.11, 8.97], [7.61, 5.42, 10.12], [4.42, 3.91, 6.96], [6.7, 2.22, 6.79], [7.15, 6.28, 1.39], [1.61, 10.1, 8.7]]}}, "density": {"method": "The volume that VASP's r²SCAN gave after the learned potential's quench.", "known_error": "Against 31 measured amorphous metals it was 3% high on average, and its root-mean-square error in a change was 9%.", "g_per_cm3": 14.2}, "resistivity": {"method": "Calculated by the Kubo–Greenwood formula, in r²SCAN without spin, by our plane-wave PAW DFT code, at 500 eV on a shifted 3×3×3 mesh. The formula's delta function is broadened to a half-width of 0.1 eV at 1/e of its height. The conductivity is averaged over the axes. The structure is VASP's relaxed one, with no thermal motion, so the temperature enters only by the Fermi function. Spin–orbit coupling, localisation beyond the cell, and a real sample's impurities, voids and surfaces are left out.", "known_error": "It narrowly missed our bar on 93 measured amorphous metals with under 40% of Mn, Fe and Co. It was about 10% low on average, and the root-mean-square error of the logarithm was 26% (32% among films), against 53% for one constant. By a split made afterwards, the 71 that are based on transition metals give 21% against 28%, with 83% of clearly different pairs in the right order, where our bar is 85%. All ten that measure over 300 µΩ cm came out at 0.4 to 0.7 of that. Only one of the 93 held nitrogen, and none was a boride or phosphide of an early transition metal.", "at_300_k_microohm_cm": 156.0, "at_other_broadenings_microohm_cm": {"0.05 eV": 160.0, "0.2 eV": 153.0, "0.4 eV": 147.0}, "notes_on_the_results": {"cautions": ["Among the checked alloys that were calculated at 100 to 200 µΩ cm, one constant did as well as this method (22%), so a small difference from another such alloy may not be real."]}}, "density_of_states": {"method": "Our sums over the same levels, in r²SCAN without spin, by our plane-wave PAW DFT code, each broadened by exp(−x²/s²) with s = 0.15 eV, and counting both spins.", "known_error": "It wasn't checked against measurements. A measured Sommerfeld coefficient is larger than the bare one, by the electrons' coupling to vibrations and spins.", "at_the_fermi_level_per_ev_and_atom": 0.69}, "run_times": ["r²SCAN ground state and Kubo–Greenwood sums in our DFT code (100 atoms): 413 s on 16 vCPUs (AMD EPYC)."]}